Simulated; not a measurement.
{"formula": "NbNi3Ga2", "space_group": "P4/mmm", "property": "plasma frequency and Fermi velocity", "method": {"name": "r²SCAN", "program": "The DFT code and BoltzTraP2 26.3.1", "known_error": "In our tests on 28 metals, its plasma frequencies missed the measured ones by 13% in the median and were mostly too high, most of all in the magnets Fe and FeSn, at 1.7 and 2.6 times the measured."}, "notes": ["BoltzTraP2 interpolated the bands from 1598 irreducible k-points. The sums over the Fermi surface are at 300 K, without spin–orbit coupling. The plasma frequency is Drude's, unscreened. All electrons are taken to have one mean free path λ, which isn't calculated. Correlations that make electrons heavier are left out."], "values": {"plasma_frequency_eV": 6.18, "rms_fermi_velocity_1e5_m_per_s": 5.29, "resistivity_times_mean_free_path_1e-16_ohm_m2": 7.23, "lowest_plasma_frequency_eV": 4.9, "highest_plasma_frequency_eV": 6.73, "resistivity_times_mean_free_path_along_best_axis_1e-16_ohm_m2": 6.12, "resistivity_times_mean_free_path_along_worst_axis_1e-16_ohm_m2": 11.3}, "structure": {"cell": {"a": 2.836, "c": 9.407}, "sites": [["Nb", "1a", 0, 0, 0], ["Ni", "1d", 0.5, 0.5, 0.5], ["Ni", "2h", 0.5, 0.5, 0.1951], ["Ga", "2g", 0, 0, 0.3426]], "relaxed_in": "r²SCAN", "starting_structure": "a calculated one from the Alexandria database"}, "ground_state": {"method": "r²SCAN", "program": "dft", "energy_above_hull_meV_per_atom": 80, "magnetic_order": "none"}, "notes_on_the_results": {"notes": ["The plasma frequency is 6.73 eV in the ab plane and 4.90 along c, with a root mean square of 6.18. On their own k-mesh, these sums have 0.66 states per eV and atom at the Fermi level.", "The resistivity times λ is 6.12 × 10⁻¹⁶ Ω m² in the ab plane and 11.3 along c, with a harmonic mean of 7.23."]}, "run_times": {"this_property": ["r²SCAN single point with band energies, 5 runs (6 atoms, 588 k-points): from 15 s (bands at 110 k-points) to 20 s (bands at 320 k-points) on 4 vCPUs (AMD EPYC), summing to 87 s.", "r²SCAN single point with band energies, 2 runs (6 atoms, 588 k-points): 8 s (bands at 612 k-points) and 12 s (bands at 1,598 k-points) on 16 vCPUs (AMD EPYC).", "BoltzTraP2, band interpolation and Boltzmann transport, 4 runs (6 atoms, 5 bands): from 10 s (110 irreducible k-points) to 22 s (1,598 irreducible k-points) on 4 vCPUs (AMD EPYC), summing to 55 s.", "Together these used 15 vCPU-minutes."]}}